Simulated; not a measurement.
{"formula": "Li4CoFeO6", "space_group": "P1", "property": "relaxed structure and formation energy", "method": {"name": "r²SCAN+U (U = 2.3 eV on Co and 2.5 eV on Fe)", "program": "dft", "known_error": "On oxides and halides with a U in our tests, it missed measured formation enthalpies by 0.03 eV per atom and volumes by 1% on average. Its competing phases and elements may have used any of our builds. Put on one zero, their energies agreed within 0.13 meV per atom in nine of ten, but about one magnetic run in fifty ended in another state."}, "notes": ["A learned potential took the relaxation's first steps, and DFT finished it. No distortion of lower symmetry was looked for, except any that an order of spins or orbitals brings, so the crystal may be unstable against one.", "The hull is built from a list of measured and predicted phases of these elements, in the same method. Most of those were relaxed by a learned potential and then loosely by DFT, which in a few left the potential's cell as it was.", "The energies of the metals with a U, and of O₂, F₂ and Cl₂, each have a shift that is fitted to measured formation enthalpies.", "A label such as Li1 counts that element's sites, in the structure's order.", "The formation energy is relative to bcc Li, Co's fitted energy, Fe's fitted energy and O₂'s fitted energy.", "Its gap is called direct or indirect in the zone of the magnetic cell, which is twice as large as the crystal's primitive cell and folds its bands.", "In our tests on oxides, the gap in r²SCAN with a U missed measured ones by 0.5 eV on average, and was about as often too wide as too narrow.", "r²SCAN+U can choose the wrong magnetic order, or give one to a crystal that really has none.", "With a U, an order of the d orbitals can distort a crystal far more than it really does."], "caution": "Some of these results are doubtful; see the notes after them.", "values": {"formation_energy_eV_per_atom": -1.764, "energy_above_hull_meV_per_atom": 17, "band_gap_eV": 0.77, "gap_is_direct": false, "least_direct_gap_eV": 0.83, "density_g_per_cm3": 3.99, "volume_Å3_per_atom": 8.26, "magnetic_order": "antiferromagnetic", "kind_of_order_is_decided_in_this_method": true, "net_moment_μB_per_formula_unit": 0.0, "dimensions_of_bonding": 3, "is_polar": true, "nearest_neighbours_Å": {"Co–O": 1.82, "Fe–O": 1.87, "Li–O": 1.97}, "neighbours": {"Li1": "6 O at 2.02 to 2.13 Å [LiO₆ octahedron, angles 83 to 98°]", "Li2, Li3 and Li4": "6 O at 1.97 to 2.34 Å [LiO₆ octahedron, uneven bonds, angles 80 to 100°]", "Co": "6 O at 1.82 to 1.94 Å [CoO₆ octahedron, angles 82 to 95°]", "Fe": "6 O at 1.87 to 2.07 Å [FeO₆ octahedron, uneven bonds, angles 81 to 93°]", "O1, O2, O3, O4 and O6": "1 Fe at 1.87 to 2.07 Å, 1 Co at 1.82 to 1.94 Å and 4 Li at 1.97 to 2.21 Å", "O5": "1 Fe at 1.88 Å, 1 Co at 1.92 Å and 4 Li at 2.01 to 2.34 Å"}, "shortest_distances_of_other_pairs_Å": {"Li–Li": 2.75, "Li–Co": 2.76, "Li–Fe": 2.81, "Co–Fe": 2.84}, "lowest_mixture_of_other_formulas": [{"formula": "Li3FeO4", "space_group": "P2/c", "share_of_atoms": 0.667, "formation_energy_eV_per_atom": -1.812, "structure_is_by_analogy": true}, {"formula": "LiCoO2", "space_group": "R-3m", "share_of_atoms": 0.333, "formation_energy_eV_per_atom": -1.699, "structure_is_from": "the Materials Project"}], "energy_above_that_mixture_meV_per_atom": 10}, "structure": {"cell": {"a": 4.887, "b": 4.896, "c": 4.97, "alpha": 71.47, "beta": 79.75, "gamma": 61.63}, "sites": [["Li", "1a", 0, 0, 0], ["Li", "1a", 0.0194, 0.4817, 0.5072], ["Li", "1a", 0.3196, 0.8452, 0.4994], ["Li", "1a", 0.6744, 0.1649, 0.4923], ["Co", "1a", 0.3283, 0.3287, 0.9986], ["Fe", "1a", 0.6653, 0.6675, 0.9983], ["O", "1a", 0.0022, 0.7145, 0.7773], ["O", "1a", 0.0189, 0.2643, 0.2354], ["O", "1a", 0.3441, 0.1002, 0.7658], ["O", "1a", 0.3589, 0.5663, 0.221], ["O", "1a", 0.6372, 0.9322, 0.2159], ["O", "1a", 0.639, 0.4367, 0.7745]], "relaxed_in": "r²SCAN+U (U = 2.3 eV on Co and 2.5 eV on Fe)", "before_relaxation": {"source": "a calculated one from the Open Quantum Materials Database", "space_group": "C2", "cell": {"a": 4.962, "b": 8.579, "c": 4.981, "beta": 109.64}, "sites": [["Li", "2a", 0, 0, 0], ["Li", "2a", 0, 0.3236, 0], ["Li", "2a", 0, 0.6578, 0], ["Li", "2b", 0, 0.1605, 0.5], ["Co", "2b", 0, 0.8276, 0.5], ["Fe", "2b", 0, 0.4938, 0.5], ["O", "4c", 0.2238, 0.6532, 0.7325], ["O", "4c", 0.2335, 0.4882, 0.2741], ["O", "4c", 0.2431, 0.3414, 0.7303]]}}, "notes_on_the_results": {"notes": ["The crystal's relaxation began in space group C2 with 12 atoms in the primitive cell, and didn't keep that symmetry.", "Through its 6 O, Li1 shares edges with 6 Li, 3 Co and 3 Fe, and corners with 6 Li (Li–O–Li 169 to 172°). Through their 6 O, Li2 to Li4 each share edges with 8 Li, 2 Co and 2 Fe, and corners with 2 Li (Li–O–Li 169 to 172°), 2 Co and 2 Fe. Through its 6 O, Co shares edges with 9 Li and 3 Fe, and corners with 6 Li. Through its 6 O, Fe shares edges with 9 Li and 3 Co, and corners with 6 Li.", "The crystal lies 17 meV per atom above another structure of this formula, one built by analogy with a form of Li₄FeRhO₆, in space group C2. That structure has a formation energy of −1.781 eV per atom and 8.0 Å³ per atom, and is listed with 12 atoms in its primitive cell. On its own mesh of k-points, that structure's gap is 1.0 eV in r²SCAN+U (a full calculation may find another magnetic order, and a gap that differs by about 1 eV).", "Occupations of the d shells' natural orbitals, out of 1 for each spin, with U = 2.3 eV on Co and 2.5 eV on Fe: Co, majority 1.00, 0.99 × 2, 0.53, 0.50 and minority 1.00 × 2, 0.49, 0.35, 0.24; Fe, majority 1.00 × 3, 0.99, 0.70 and minority 0.38, 0.32, 0.16, 0.14, 0.13.", "The electrons with a U may settle in several states, and this is the lowest that a search found in this cell. The orbitals with a U have less symmetry than the starting structure, and the atoms were free to follow."]}, "run_times": {"relaxation_and_ground_state": ["The learned potential PET-OMat, first guess at the structure, which DFT may not use (12 atoms): 12 s on 4 vCPUs (AMD EPYC).", "r²SCAN+U single point, 9 runs (12 atoms): from 20 s (210 k-points, light settings) to 53 s (100 k-points, spin-polarised) on 4 vCPUs (Intel Xeon), summing to 5.1 min.", "r²SCAN+U single point, 34 runs (spin-polarised): from 8 s (12 atoms, 210 k-points, light settings) to 73 s (24 atoms, 36 k-points, light settings) on 16 vCPUs, summing to 13 min.", "r²SCAN+U search for the lowest filling of the orbitals, 4 runs (spin-polarised, light settings): from 59 s (24 atoms, 18 k-points) to 5.7 min (12 atoms, 3×3×3 k-mesh) on 4 vCPUs (Intel Xeon), summing to 10 min.", "r²SCAN+U relaxation, 10 runs (spin-polarised): from 34 s (12 atoms, 448 k-points, 2 steps) to 3.1 min (12 atoms, 378 k-points, 12 steps) on 16 vCPUs (Intel Xeon), summing to 15 min.", "r²SCAN+U single point, 2 runs (12 atoms, 120 k-points, spin-polarised): 82 s to 5.5 min each on 4 vCPUs (Intel Xeon).", "r²SCAN+U single point with band energies, 2 runs (24 atoms, 224 k-points, spin-polarised): 68 s (bands at 325 k-points) and 82 s (bands at 30 k-points) on 16 vCPUs.", "Together these used 9.7 vCPU-hours."]}}